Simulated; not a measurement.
{"material": "amorphous SiO₂/largely crystalline HfO₂ with an oxide layer of 75% Zr and 25% Sc", "family": "dipole layers between amorphous silica and largely crystalline hafnia", "design": {"dopant": "Zr", "codopant": "Sc", "share": 25}, "added_cations_1e14_per_cm2": {"Sc": 1.81, "Zr": 5.44}, "method": "Learned potentials made this structure. NEP89 quenched the two films, and PET-MAD relaxed them, and then, with every mass set to 25 u, melted the middle of the stack at 5000 K, held it at 3200 K for 4.5 ps, cooled it to 1400 K in 9 ps and then to 100 K, and relaxed it. r²SCAN at 500 eV (PAW, Γ point, dipole correction) then relaxed it for up to 12 steps, towards 0.12 eV/Å. Atoms tagged 0 stayed where the potentials put them, and those tagged 2 moved as one body. The undoped stacks' and crystalline oxides' values were calculated beforehand in the DFT code, with the same PAW files. A threshold shift is the vacuum step of a blank, which is the same stack with a layer of HfO₂, less this stack's.", "check_against_measurements": "This method missed its check: for six elements, differences between mean shifts were 0.32 V off, where 0.25 was allowed and predicting no change gives 0.44. That supports a large change's direction, and not its size. The other quantities are unchecked. Measured with Sc alone, in other stacks: −0.05 V for a whole film of its oxide, with fixed charge taken out (Adachi et al., ECS Transactions 11(4), 157, 2007). No measured shift was compared for Zr.", "limits": "There is no silicon channel, gate metal or fixed charge, and the layer was put at the interface by hand. The potentials have no explicit long-range electrostatics. PET-MAD's energies favour large dipoles more than r²SCAN's do, so it probably exaggerates differences between layers. The slab's free faces can set its gap. The melt's height is fixed by an assumed volume for each oxide, which the added thickness mostly repeats.", "note": "This is one small glass. Its step scatters from glass to glass by 0.6 to 1.2 V, depending on the layer, so only the mean of many is a prediction. A state's shares are as the DFT code divides it among the atoms, and another division would give other shares.", "zero_of_the_shifts": "The blank only adds HfO₂ to HfO₂, which should shift nothing, yet its vacuum step lies 0.26 ± 0.05 V from that of the stack with no layer, for an unknown cause. So the zero of these shifts is unsure by about that much, and those from the blank were mostly more negative than the measured ones. This layer's mean shift is negative from the blank and positive from the stack with no layer, so the calculation doesn't show which way it moves a threshold.", "threshold_shift_of_all_cells_V": {"mean": -0.095, "standard_error": 0.066, "cells": 127, "mean_from_the_stack_with_no_layer": 0.167}, "r2SCAN": {"vacuum_step_hafnia_less_silica_eV": -1.851, "slab_gap_eV": 3.972, "highest_filled_state_shares": {"O": 0.96, "Si": 0.0, "Hf": 0.02, "Sc": 0.01, "Zr": 0.02}, "lowest_empty_state_shares": {"O": 0.39, "Si": 0.0, "Hf": 0.58, "Sc": 0.0, "Zr": 0.03}, "threshold_shift_V": 0.853, "largest_force_left_eV_per_angstrom": 0.089, "dopants": {"Sc": {"effective_coordination_number": 4.25, "oxygen_bond_angstrom": 2.026, "share_of_its_oxygens_on_Si": 0.33, "share_of_its_oxygens_on_Hf": 0.56}, "Zr": {"effective_coordination_number": 5.48, "oxygen_bond_angstrom": 2.103, "share_of_its_oxygens_on_Si": 0.25, "share_of_its_oxygens_on_Hf": 0.68}}, "Si_O_Si_bridges": 44, "oxygens_on_one_Si": 8, "O_O_bonds": 0}, "structure_from_the_learned_potentials": {"cell_angstrom": [10.5, 10.5, 29.0], "elements": "O O Si Si Si Si O Si O O O Si O O O O O O O O Si Si Si Si O O O O O O O Si O O O O O O Si O Si O O O Si Si Si Si O O Si Si Si O O O Si O O O O O O Si Si Si O O O O O O Hf O O O Hf O Hf O O Hf Hf O Hf O O O O Hf O Hf Hf O O O O O O O O O O O O O O O O Hf O O Hf Hf O Hf O O O O Hf Hf Hf O Hf Hf Hf Hf O O O O O O Hf O O O O Hf Hf O O Hf O O O Sc Sc O O O O O O Zr O O O Zr O Zr O O Zr Zr Zr", "tags": "01000011111001110101001001000010001001101101101111101111101100010011000011211122222122212221112211222121211111121222211212121221121122211211212111111111111111111111111", "positions_angstrom": [[1.488, 1.186, 6.921], [3.272, 1.329, 9.772], [5.208, 3.607, 6.265], [2.001, 6.512, 8.486], [0.108, 1.765, 7.616], [2.524, 10.424, 6.695], [0.628, 2.574, 14.077], [8.456, 1.269, 11.623], [2.478, 3.616, 10.267], [4.175, 0.247, 12.983], [6.977, 1.214, 12.234], [10.142, 4.735, 7.915], [2.964, 9.984, 8.214], [0.122, 9.224, 9.748], [4.758, 9.849, 10.355], [8.006, 8.667, 12.985], [0.076, 7.246, 5.122], [0.203, 8.095, 12.07], [6.92, 10.474, 6.134], [8.995, 6.256, 12.851], [5.449, 0.636, 6.468], [6.545, 5.991, 6.407], [3.726, 4.275, 11.104], [3.738, 6.014, 6.13], [5.057, 3.62, 7.882], [6.75, 3.604, 9.519], [7.717, 6.801, 5.651], [5.443, 2.107, 5.788], [2.614, 6.814, 5.298], [1.752, 9.341, 5.763], [1.918, 7.224, 9.951], [5.653, 4.68, 8.945], [9.348, 0.839, 7.106], [1.266, 7.563, 7.49], [8.542, 7.992, 10.591], [9.539, 5.99, 7.095], [3.376, 6.123, 7.715], [5.116, 8.44, 12.401], [8.111, 4.0, 10.248], [9.103, 8.836, 6.236], [4.097, 9.594, 11.834], [0.605, 1.863, 9.194], [10.342, 3.314, 7.135], [9.617, 0.826, 12.703], [7.548, 5.428, 12.765], [9.23, 7.217, 6.051], [0.646, 1.279, 13.07], [9.101, 7.711, 12.116], [4.594, 5.199, 10.051], [9.196, 4.505, 9.191], [1.913, 2.102, 10.178], [4.172, 0.146, 9.093], [6.383, 8.13, 13.358], [8.761, 2.776, 11.087], [7.571, 5.219, 11.164], [7.96, 9.34, 17.189], [1.213, 8.462, 10.772], [7.96, 9.428, 8.331], [1.423, 1.729, 11.699], [8.562, 0.219, 10.412], [6.523, 4.466, 5.839], [3.907, 4.44, 5.702], [3.986, 0.092, 5.948], [8.93, 9.325, 9.707], [1.427, 7.761, 5.873], [8.323, 10.082, 6.904], [3.029, 4.967, 12.372], [6.471, 6.514, 13.304], [5.176, 6.732, 5.94], [1.083, 5.178, 8.526], [6.45, 5.825, 8.057], [5.37, 0.556, 8.087], [7.498, 9.742, 19.214], [0.788, 0.744, 18.058], [7.504, 4.268, 22.056], [9.47, 2.9, 19.843], [9.449, 4.331, 18.313], [9.424, 5.661, 20.155], [7.505, 8.049, 23.435], [0.509, 6.802, 21.854], [4.005, 4.274, 22.066], [5.755, 5.385, 22.339], [4.003, 8.052, 23.441], [7.175, 4.005, 13.427], [5.755, 0.14, 22.348], [0.505, 4.273, 22.065], [9.254, 1.503, 23.828], [5.891, 3.721, 16.074], [2.254, 1.508, 23.835], [4.004, 2.804, 23.459], [5.755, 1.505, 23.826], [0.824, 2.019, 19.694], [7.446, 2.335, 19.943], [0.52, 8.369, 18.186], [2.255, 9.2, 23.872], [2.254, 3.952, 23.878], [4.073, 9.757, 18.909], [2.328, 1.934, 15.983], [9.251, 3.948, 23.877], [0.507, 9.527, 22.055], [3.997, 1.555, 21.872], [5.434, 5.696, 20.135], [2.253, 6.758, 23.819], [8.706, 8.049, 19.368], [7.503, 1.55, 21.87], [2.37, 5.69, 20.145], [8.992, 3.017, 16.714], [5.476, 2.887, 20.198], [5.978, 0.288, 20.289], [4.174, 1.157, 19.779], [7.487, 4.182, 19.034], [3.993, 6.803, 21.855], [9.29, 7.758, 17.342], [0.506, 8.05, 23.44], [5.757, 9.196, 23.867], [2.255, 0.146, 22.353], [7.505, 9.523, 22.049], [2.174, 8.344, 20.157], [7.187, 1.254, 18.258], [4.003, 9.527, 22.056], [2.181, 6.124, 16.847], [0.504, 2.803, 23.46], [7.424, 6.343, 19.587], [9.256, 6.753, 23.807], [0.782, 6.925, 19.781], [9.255, 5.384, 22.339], [2.254, 5.39, 22.344], [3.966, 4.171, 19.585], [6.168, 8.061, 19.456], [5.758, 3.95, 23.878], [0.4, 5.915, 17.895], [2.213, 0.445, 20.162], [5.753, 6.756, 23.806], [0.506, 1.555, 21.873], [7.504, 2.801, 23.456], [2.479, 2.993, 20.207], [8.879, 0.292, 20.196], [9.253, 9.193, 23.865], [3.727, 4.89, 17.742], [7.064, 2.24, 16.494], [9.256, 0.14, 22.348], [5.002, 1.235, 16.028], [7.503, 6.797, 21.852], [0.35, 1.916, 16.38], [3.928, 2.703, 14.176], [1.656, 7.3, 15.434], [6.324, 8.866, 14.778], [0.906, 9.08, 15.077], [2.296, 3.828, 13.772], [10.023, 0.24, 15.647], [8.237, 6.107, 17.671], [0.709, 3.262, 17.998], [9.522, 8.211, 15.386], [7.443, 1.173, 14.921], [2.509, 9.191, 11.478], [3.969, 3.267, 16.398], [3.199, 7.458, 17.984], [2.535, 4.63, 15.523], [4.003, 2.394, 18.247], [8.148, 9.793, 15.147], [4.832, 3.197, 11.665], [3.494, 0.565, 14.973], [1.498, 0.085, 13.789], [2.482, 9.773, 16.24], [4.127, 7.683, 19.747], [2.116, 9.631, 18.334], [5.817, 2.516, 13.185]]}, "structure_after_r2SCAN": {"cell_angstrom": [10.5, 10.5, 29.0], "elements": "O O Si Si Si Si O Si O O O Si O O O O O O O O Si Si Si Si O O O O O O O Si O O O O O O Si O Si O O O Si Si Si Si O O Si Si Si O O O Si O O O O O O Si Si Si O O O O O O Hf O O O Hf O Hf O O Hf Hf O Hf O O O O Hf O Hf Hf O O O O O O O O O O O O O O O O Hf O O Hf Hf O Hf O O O O Hf Hf Hf O Hf Hf Hf Hf O O O O O O Hf O O O O Hf Hf O O Hf O O O Sc Sc O O O O O O Zr O O O Zr O Zr O O Zr Zr Zr", "tags": "01000011111001110101001001000010001001101101101111101111101100010011000011211122222122212221112211222121211111121222211212121221121122211211212111111111111111111111111", "positions_angstrom": [[1.488, 1.186, 6.921], [3.256, 1.278, 9.848], [5.208, 3.607, 6.265], [2.001, 6.512, 8.486], [0.108, 1.765, 7.616], [2.524, 10.424, 6.695], [0.43, 2.6, 14.033], [8.332, 1.297, 11.588], [2.585, 3.629, 10.184], [4.114, 0.166, 12.905], [6.88, 1.318, 12.253], [10.142, 4.735, 7.915], [2.964, 9.984, 8.214], [0.081, 9.269, 9.736], [4.763, 9.794, 10.31], [7.91, 8.69, 12.874], [0.076, 7.246, 5.122], [0.156, 8.159, 12.061], [6.92, 10.474, 6.134], [8.992, 6.302, 12.842], [5.449, 0.636, 6.468], [6.545, 5.991, 6.407], [3.76, 4.354, 11.08], [3.738, 6.014, 6.13], [5.057, 3.62, 7.882], [6.74, 3.608, 9.525], [7.717, 6.801, 5.651], [5.443, 2.107, 5.788], [2.614, 6.814, 5.298], [1.752, 9.341, 5.763], [1.856, 7.218, 9.949], [5.653, 4.68, 8.945], [9.348, 0.839, 7.106], [1.266, 7.563, 7.49], [8.54, 7.967, 10.541], [9.539, 5.99, 7.095], [3.376, 6.123, 7.715], [5.028, 8.339, 12.328], [8.103, 4.018, 10.239], [9.103, 8.836, 6.236], [4.056, 9.529, 11.761], [0.626, 1.882, 9.189], [10.342, 3.314, 7.135], [9.52, 0.819, 12.63], [7.568, 5.439, 12.746], [9.23, 7.217, 6.051], [0.518, 1.343, 12.983], [9.059, 7.739, 12.081], [4.619, 5.272, 10.026], [9.196, 4.51, 9.188], [1.932, 2.152, 10.161], [4.172, 0.146, 9.093], [6.31, 8.111, 13.283], [8.744, 2.77, 11.044], [7.594, 5.256, 11.141], [7.834, 9.42, 16.962], [1.163, 8.477, 10.739], [7.96, 9.428, 8.331], [1.347, 1.974, 11.707], [8.437, 0.2, 10.416], [6.523, 4.466, 5.839], [3.907, 4.44, 5.702], [3.986, 0.092, 5.948], [8.891, 9.335, 9.705], [1.427, 7.761, 5.873], [8.323, 10.082, 6.904], [2.944, 5.083, 12.25], [6.465, 6.5, 13.293], [5.176, 6.732, 5.94], [1.083, 5.178, 8.526], [6.45, 5.825, 8.057], [5.37, 0.556, 8.087], [7.337, 9.832, 18.951], [0.568, 0.831, 17.876], [7.333, 4.358, 21.782], [9.285, 2.998, 19.602], [9.279, 4.422, 18.068], [9.227, 5.732, 19.888], [7.334, 8.139, 23.16], [0.338, 6.892, 21.579], [3.833, 4.363, 21.791], [5.584, 5.474, 22.065], [3.832, 8.141, 23.166], [7.301, 4.003, 13.392], [5.584, 0.23, 22.073], [0.333, 4.362, 21.791], [9.083, 1.593, 23.553], [5.663, 3.7, 15.436], [2.082, 1.597, 23.561], [3.833, 2.893, 23.184], [5.584, 1.595, 23.551], [0.652, 2.116, 19.448], [7.269, 2.418, 19.687], [0.356, 8.448, 17.934], [2.084, 9.29, 23.597], [2.083, 4.042, 23.604], [3.885, 9.86, 18.66], [2.199, 1.936, 15.934], [9.08, 4.038, 23.602], [0.336, 9.616, 21.781], [3.826, 1.644, 21.598], [5.272, 5.802, 19.859], [2.082, 6.847, 23.544], [8.535, 8.121, 19.116], [7.332, 1.64, 21.596], [2.181, 5.717, 19.887], [8.839, 3.134, 16.472], [5.328, 3.005, 20.018], [5.805, 0.399, 20.017], [4.001, 1.294, 19.504], [7.269, 4.209, 18.659], [3.821, 6.892, 21.58], [9.136, 7.82, 17.104], [0.335, 8.14, 23.166], [5.585, 9.286, 23.592], [2.083, 0.236, 22.078], [7.333, 9.612, 21.774], [1.994, 8.428, 19.932], [7.043, 1.328, 18.007], [3.832, 9.617, 21.781], [2.016, 6.176, 16.572], [0.333, 2.893, 23.185], [7.249, 6.444, 19.308], [9.084, 6.843, 23.533], [0.647, 6.999, 19.512], [9.083, 5.473, 22.065], [2.083, 5.48, 22.07], [3.866, 4.288, 19.278], [6.012, 8.166, 19.187], [5.586, 4.039, 23.603], [0.215, 6.017, 17.609], [2.045, 0.536, 19.912], [5.582, 6.846, 23.531], [0.335, 1.645, 21.598], [7.333, 2.891, 23.181], [2.426, 3.002, 19.814], [8.715, 0.37, 19.942], [9.082, 9.283, 23.591], [3.596, 4.973, 17.415], [6.907, 2.424, 16.324], [9.085, 0.23, 22.074], [4.911, 1.3, 15.72], [7.332, 6.886, 21.577], [0.194, 2.009, 16.165], [3.614, 2.68, 13.955], [1.576, 7.348, 15.148], [6.239, 8.912, 14.665], [0.783, 9.112, 14.843], [2.07, 3.871, 13.49], [9.923, 0.295, 15.46], [8.056, 6.186, 17.41], [0.546, 3.374, 17.777], [9.405, 8.288, 15.172], [7.377, 1.309, 14.844], [2.464, 9.196, 11.409], [3.75, 3.328, 16.094], [2.988, 7.499, 17.788], [2.248, 4.623, 15.286], [4.116, 2.535, 17.945], [8.044, 9.903, 14.954], [4.879, 3.369, 11.739], [3.36, 0.586, 14.787], [1.413, 0.158, 13.624], [2.313, 9.804, 16.056], [3.963, 7.834, 19.486], [1.909, 9.73, 18.111], [5.771, 2.633, 13.316]]}, "run_times": ["melt and quench of 2 cells with the learned potential PET-MAD, 64 runs (167 atoms): 2,352 to 5,204 s each on 4 vCPUs (AMD EPYC, Intel Xeon).", "r²SCAN relaxation, 128 runs (167 atoms): 99 to 1,208 s each on 16 vCPUs (AMD EPYC, Intel Xeon).", "HSE06 single point, 4 runs (167 atoms): 460 to 646 s each on 16 vCPUs (AMD EPYC)."]}